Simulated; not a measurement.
{"formula": "CsLiAmO3", "space_group": "Cmcm", "property": "magnetic ordering temperature, exchange couplings and magnons", "method": {"name": "r²SCAN linear response, with a classical Monte Carlo", "program": "The DFT code and UppASD 6.0.2", "known_error": "Our tests had too few crystals with such spins to give its error, but a weak ferromagnet's temperature can be over ten times too high."}, "notes": ["These values belong to the calculated collinear order, which may well not be the real one, and another order would have others.", "The spins are turned slightly, with all the electrons free to relax, and the energy is mapped on E = −Σ J e·e over pairs of unit vectors, so a positive J favours parallel spins.", "The response is on a k-mesh of 640 points, with 132 empty bands and a smearing of 0.1 eV.", "The Curie–Weiss temperature is much rougher than an ordering temperature, and can have the wrong sign where couplings compete.", "An element's sites are numbered as they come in the structure.", "The remaining notes are on the crystal's structure and ground state.", "Nearly all the compounds of Am from which the hull is built are copies of like elements' compounds, so a missing competing phase is likelier than usual.", "A partly filled 5f shell has several states in r²SCAN, and a calculation can end in one that is up to 0.1 eV per atom above the lowest, with another gap and another ranking of the magnetic orders. In our tests against measurement, r²SCAN bound trivalent americium too weakly, by about 0.8 eV for each Am atom, and tetravalent by 0.4. So it can make americium divalent where it really isn't.", "r²SCAN can give a metal moments that are too large, or that the real one lacks, and can choose the wrong order."], "caution": "Some of these results are doubtful; see the notes after them.", "structure": {"cell": {"a": 3.553, "b": 12.985, "c": 8.91}, "sites": [["Cs", "4c", 0, 0.2661, 0.25], ["Li", "4c", 0, 0.5426, 0.25], ["Am", "4a", 0, 0, 0], ["O", "4c", 0, 0.9718, 0.25], ["O", "8f", 0, 0.4006, 0.5509]], "relaxed_in": "r²SCAN", "starting_structure": "a guess, made by putting other elements into another crystal's structure, with its cell estimated from like compounds, by learned potentials and a fit to DFT's volumes"}, "values": {"curie_temperature_K": null}, "ground_state": {"method": "r²SCAN", "program": "dft", "energy_above_hull_meV_per_atom": 0, "magnetic_order": "ferromagnetic", "kind_of_order_is_decided_in_this_method": false}, "notes_on_the_results": {"notes": ["Because of the f moments of Am, none of the figures below is given as a value.", "An oxide or a halide without a gap is often a false metal, whose couplings can be far from the real crystal's.", "In this calculation it is a metal. Its spins are Am 5.00 μB, with what they induce around them. The moments on O1 (0.12 μB) and O2 (0.13 μB) count as induced, and not as spins. Spin–orbit coupling is left out, and the functional describes the f moments of Am badly, so what follows may be far from the truth.", "The chief couplings in meV, each with the first atom's number of such neighbours: Am–Am +39.0 (2 at 3.55 Å), +45.7 (2 at 4.45 Å), −0.47 (4 at 5.70 Å), +1.3 (2 at 7.11 Å), +0.01 (8 at 8.39 Å).", "All of one atom's couplings add up to: Am +173 meV. The model fades them out between 7 and 14 Å, and each sum is of the faded ones, though the chief couplings are given whole.", "In the model this order is stable against every small turn, so no spiral, canting or other order lies lower.", "In a classical Monte Carlo (UppASD) it orders at 291 K, against 668 K in mean field. In one direction its order has next to no stiffness, since its layers or chains are hardly coupled or since couplings cancel, and a lone layer or chain of such spins never quite orders. So the Monte Carlo's figure is only an estimate: the temperature at which the order spreads across the finite sample that was simulated, or across one of its layers. Whether and where the real crystal orders would depend on its anisotropy and on quantum fluctuations, which are left out. The Curie–Weiss temperature is +668 K.", "Magnons, by UppASD's linear spin-wave theory without anisotropy: their band is 135 meV wide, and the stiffness D of ħω = Dq² is 53 meV Å², the geometric mean of three principal values that run from 1.8 to 390. That is an exchange stiffness A of 1.0 pJ/m. The higher magnons would be broadened by the electrons' spin flips.", "The remaining notes are on the crystal's structure and ground state.", "The ground state's moments on americium are the spins alone, without the orbital moments that spin–orbit coupling brings. The real moments on americium, and their order, may be quite different, or they may vanish.", "The magnetic order is undecided, since the lowest states are too close to rank with confidence.", "r²SCAN puts the filled 5f levels of americium too high and the empty ones too low, which can close a gap, and then makes its magnetic order unreliable. Such salts are usually insulators, so the real crystal may well have a gap."]}, "run_times": {"this_property": ["r²SCAN single point (12 atoms, 96 k-points, spin-polarised, light settings): 69 s on 4 vCPUs (Intel Xeon).", "r²SCAN single point with exchange couplings (12 atoms, 640 k-points, spin-polarised): 58 min on 16 vCPUs (Intel Xeon).", "UppASD, classical Heisenberg Monte Carlo temperature scan with the model's ground state and spin waves (2 spins and 102 couplings per cell, supercells of some thousands of spins): 27 s on 16 vCPUs (AMD EPYC).", "Together these used 16 vCPU-hours."]}}